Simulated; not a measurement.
{"formula": "YNi2In4", "space_group": "Pnma", "property": "plasma frequency and Fermi velocity", "method": {"name": "r²SCAN", "program": "The DFT code and BoltzTraP2 26.3.1", "known_error": "In our tests on 28 metals, its plasma frequencies missed the measured ones by 13% in the median and were mostly too high, most of all in the magnets Fe and FeSn, at 1.7 and 2.6 times the measured."}, "notes": ["BoltzTraP2 interpolated the bands from 3213 irreducible k-points. The sums over the Fermi surface are at 300 K, without spin–orbit coupling. The plasma frequency is Drude's, unscreened. All electrons are taken to have one mean free path λ, which isn't calculated. Correlations that make electrons heavier are left out."], "structure": {"cell": {"a": 17.951, "b": 4.377, "c": 6.967}, "sites": [["Y", "4c", 0.1409, 0.25, 0.0282], ["Ni", "4c", 0.2174, 0.25, 0.5383], ["Ni", "4c", 0.459, 0.25, 0.7431], ["In", "4c", 0.0709, 0.25, 0.5042], ["In", "4c", 0.3045, 0.25, 0.2399], ["In", "4c", 0.3151, 0.25, 0.8274], ["In", "4c", 0.4682, 0.25, 0.3524]], "relaxed_in": "r²SCAN", "starting_structure": "a calculated one from the Alexandria database"}, "values": {"plasma_frequency_eV": 4.05, "rms_fermi_velocity_1e5_m_per_s": 5.4, "resistivity_times_mean_free_path_1e-16_ohm_m2": 17.1, "lowest_plasma_frequency_eV": 2.35, "highest_plasma_frequency_eV": 5.66, "resistivity_times_mean_free_path_along_best_axis_1e-16_ohm_m2": 9.08, "resistivity_times_mean_free_path_along_worst_axis_1e-16_ohm_m2": 43.7}, "ground_state": {"method": "r²SCAN", "program": "dft", "energy_above_hull_meV_per_atom": 32, "magnetic_order": "none"}, "notes_on_the_results": {"notes": ["The plasma frequency is 5.66 eV along b, 3.41 along c and 2.35 along a, with a root mean square of 4.05. On their own k-mesh, these sums have 0.42 states per eV and atom at the Fermi level.", "The resistivity times λ is 9.08 × 10⁻¹⁶ Ω m² along b, 23.4 along c and 43.7 along a, with a harmonic mean of 17.1."]}, "run_times": {"this_property": ["r²SCAN single point with band energies, 16 runs (28 atoms, 100 k-points): from 58 s (bands at 82 k-points) to 8.5 min (bands at 643 k-points) on 16 vCPUs (Intel Xeon), summing to 58 min.", "BoltzTraP2, band interpolation and Boltzmann transport, 5 runs (28 atoms): from 3 s (15 bands, 36 irreducible k-points) to 19 s (16 bands, 1,232 irreducible k-points) on 4 vCPUs (AMD EPYC), summing to 34 s.", "BoltzTraP2, band interpolation and Boltzmann transport (28 atoms, 16 bands, 3,213 irreducible k-points): 40 s on 32 vCPUs (AMD EPYC).", "Together these used 16 vCPU-hours."]}}